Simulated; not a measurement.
{"formula": "Lu2O3", "space_group": "R-3c", "property": "dielectric response", "method": {"name": "r²SCAN perturbation theory, at 0 K", "program": "dft", "known_error": "In our tests against measurements, in r²SCAN, electronic permittivities of main-group and closed-shell compounds were typically 4% too high (65 crystals), and static ones under 20 were 4% off (85, mostly measured at room temperature)."}, "notes": ["The indices and the reflectance, at normal incidence, hold well below the gap and above the vibrations, and the polarisability is by Clausius and Mossotti's relation. A single permittivity is a mean over directions, and the single index and the reflectance follow from the mean electronic permittivity. The principal indices are listed lowest first, and the birefringence is their spread.", "Tensors have x along a and y in the plane of a and b, and a Born tensor is that of the atom at its site's listed position, with a row for each direction of the field.", "The listed frequencies are harmonic, at Γ and transverse, with each degenerate set given once. Stability away from Γ wasn't calculated.", "The remaining notes are on the crystal's structure and ground state.", "The gap in r²SCAN is typically 20 to 30% too narrow, by our tests."], "caution": "The crystal's structure or ground state is in some doubt; see the notes after the results.", "structure": {"cell": {"a": 5.631, "c": 14.852}, "sites": [["Lu", "12c", 0, 0, 0.1426], ["O", "18e", 0.2946, 0, 0.25]], "relaxed_in": "r²SCAN", "starting_structure": "a calculated one from the Alexandria database"}, "values": {"static_permittivity": 14.3, "electronic_permittivity": 3.98, "ionic_permittivity": 10.4, "refractive_index": 1.99, "principal_refractive_indices": [1.956, 2.013, 2.013], "birefringence": 0.057, "reflectance_below_the_gap": 0.11, "electronic_polarisability_Å3_per_formula_unit": 8.08, "static_permittivity_tensor": [[14.5, 0, 0], [0, 14.5, 0], [0, 0, 14.0]], "electronic_permittivity_tensor": [[4.05, 0, 0], [0, 4.05, 0], [0, 0, 3.83]], "born_charges_e": [{"site": "Lu", "mean": 3.72, "tensor": [[3.84, 0.06, 0], [-0.06, 3.84, 0], [0, 0, 3.49]]}, {"site": "O", "mean": -2.48, "tensor": [[-2.72, 0, 0], [0, -2.4, 0.57], [0, 0.65, -2.33]]}], "infrared_active_frequencies_cm-1": [137, 268, 288, 386, 430, 475], "permittivity_that_each_adds": [0.01, 2.9, 5.43, 1.44, 0.48, 0.11], "other_optical_frequencies_cm-1": [112, 146, 151, 181, 195, 284, 336, 412, 451, 508, 569, 615], "highest_polar_longitudinal_frequency_cm-1": 609}, "measured": ["Measured on Lu2O3 (Ia-3): electronic permittivity 4.", "Measured on Lu2O3 (Ia-3): highest zone-centre phonon 612 cm⁻¹ (Raman).", "Measured on Lu2O3 (Ia-3): refractive index 1.9349 (at 589 nm).", "Measured on Lu2O3 (Ia-3): refractive index 1.9349 (single crystal, at 589.3 nm, small-prism refractometry).", "Measured on Lu2O3 (C, Ia-3): refractive index 1.927 (at 589 nm).", "Measured on Lu2O3 (Ia-3): static permittivity 12.5 (polycrystal, 298 K).", "Measured on Lu2O3 (cubic, Ia-3): static permittivity 12.5 (bulk value)."], "ground_state": {"method": "r²SCAN", "program": "dft", "energy_above_hull_meV_per_atom": 44, "magnetic_order": "none"}, "notes_on_the_results": {"notes": ["Of the 10.4 that the ions add to the mean permittivity, 5.43 comes from the vibration at 288 cm⁻¹ (kinetic energy 90% O), 2.90 from that at 268 cm⁻¹ (89% O and 11% Lu) and 1.44 from that at 386 cm⁻¹ (98% O). The polar vibrations' mean frequency, weighted by what each adds and taken over inverse squares, is 296 cm⁻¹.", "The lowest optical vibration's kinetic energy is 100% Lu, and the highest one's 100% O.", "The structure's symmetry forbids piezoelectricity.", "The remaining notes are on the crystal's structure and ground state.", "The crystal lies 44 meV per atom above another structure of this formula, a measured one (COD 1537844) in space group Ia-3."]}, "run_times": {"this_property": ["r²SCAN DFPT Γ-point phonons, permittivity and Born charges with their ground state (10 atoms, 4×4×4 k-mesh, further k-points of its own for the field's response): 31 s on 16 vCPUs (Intel Xeon)."]}}